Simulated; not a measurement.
{"material": "amorphous SiO₂/largely crystalline HfO₂ with an oxide layer of 75% Sr and 25% Al", "family": "dipole layers between amorphous silica and largely crystalline hafnia", "design": {"dopant": "Al", "codopant": "Sr", "share": 75}, "added_cations_1e14_per_cm2": {"Al": 1.81, "Sr": 5.44}, "method": "Learned potentials made this structure. NEP89 quenched the two films, and PET-MAD relaxed them, and then, with every mass set to 25 u, melted the middle of the stack at 5000 K, held it at 3200 K for 4.5 ps, cooled it to 1400 K in 9 ps and then to 100 K, and relaxed it. r²SCAN at 500 eV (PAW, Γ point, dipole correction) then relaxed it for up to 12 steps, towards 0.12 eV/Å. Atoms tagged 0 stayed where the potentials put them, and those tagged 2 moved as one body. The undoped stacks' and crystalline oxides' values were calculated beforehand in the DFT code, with the same PAW files. A threshold shift is the vacuum step of a blank, which is the same stack with a layer of HfO₂, less this stack's.", "check_against_measurements": "This method missed its check: for six elements, differences between mean shifts were 0.32 V off, where 0.25 was allowed and predicting no change gives 0.44. That supports a large change's direction, and not its size. The other quantities are unchecked. Measured with Al alone, in other stacks: +40 mV for each 10¹⁴/cm² (Suarez-Segovia et al., IEEE Electron Device Letters), and +0.12 V for 0.56 nm of its oxide (Zheng et al., IEEE Transactions on Electron Devices, 2022). Measured with Sr alone, in other stacks: the most negative of five caps of unknown dose (Kirsch et al., Applied Physics Letters, 2008), whose shifts were 0.25 to 0.6 V in size (Sivasubramani et al., VLSI Symposium 2007).", "limits": "There is no silicon channel, gate metal or fixed charge, and the layer was put at the interface by hand. The potentials have no explicit long-range electrostatics. PET-MAD's energies favour large dipoles more than r²SCAN's do, so it probably exaggerates differences between layers. The slab's free faces can set its gap. The melt's height is fixed by an assumed volume for each oxide, which the added thickness mostly repeats.", "note": "This is one small glass. Its step scatters from glass to glass by 0.6 to 1.2 V, depending on the layer, so only the mean of many is a prediction. A state's shares are as the DFT code divides it among the atoms, and another division would give other shares.", "zero_of_the_shifts": "The blank only adds HfO₂ to HfO₂, which should shift nothing, yet its vacuum step lies 0.26 ± 0.05 V from that of the stack with no layer, for an unknown cause. So the zero of these shifts is unsure by about that much, and those from the blank were mostly more negative than the measured ones.", "threshold_shift_of_all_cells_V": {"mean": -0.864, "standard_error": 0.083, "cells": 128, "mean_from_the_stack_with_no_layer": -0.599}, "r2SCAN": {"vacuum_step_hafnia_less_silica_eV": -0.05, "slab_gap_eV": 4.21, "highest_filled_state_shares": {"Si": 0.0, "O": 0.96, "Hf": 0.04, "Sr": 0.0, "Al": 0.0}, "lowest_empty_state_shares": {"Si": 0.21, "O": 0.7, "Hf": 0.03, "Sr": 0.06, "Al": 0.01}, "threshold_shift_V": -1.862, "largest_force_left_eV_per_angstrom": 0.07, "dopants": {"Al": {"effective_coordination_number": 3.87, "oxygen_bond_angstrom": 1.758, "share_of_its_oxygens_on_Si": 0.29, "share_of_its_oxygens_on_Hf": 0.57}, "Sr": {"effective_coordination_number": 5.51, "oxygen_bond_angstrom": 2.523, "share_of_its_oxygens_on_Si": 0.58, "share_of_its_oxygens_on_Hf": 0.46}}, "Si_O_Si_bridges": 43, "oxygens_on_one_Si": 10, "O_O_bonds": 0}, "structure_from_the_learned_potentials": {"cell_angstrom": [10.5, 10.5, 29.0], "elements": "Si Si O O O O Si Si O Si Si Si O O Si O O O O O Si Si Si O Si Si O O Si Si O Si O O O O O Si Si O O O O O O O O O O O Si O Si O O O Si O O O Si O O O O O O O O Si Si O O O O O O O O Hf Hf O Hf Hf O O Hf O O Hf Hf O O O Hf O O O O O O O Hf O O Hf Hf Hf Hf O O Hf Hf O O O Hf Hf O O O O O O Hf O O Hf Hf O O O O Hf O O Hf O O O Hf O Hf O Sr Sr O O O O O Sr O Sr Sr O Sr O Al Al O", "tags": "01010001011101111101010101100000111011110001101110110101101000011001101012222211222222211221121212121111111222211221222111212212121221111122111111111111111111111", "positions_angstrom": [[0.085, 1.847, 6.23], [1.063, 8.149, 9.236], [5.733, 1.923, 8.893], [1.454, 4.066, 11.16], [9.48, 2.924, 5.599], [9.494, 8.159, 6.17], [8.336, 3.964, 6.226], [0.231, 0.758, 12.714], [6.788, 7.422, 5.941], [3.013, 3.693, 11.284], [6.881, 2.014, 10.049], [3.323, 0.727, 12.223], [6.843, 3.628, 5.652], [0.977, 5.469, 13.459], [3.456, 8.935, 10.799], [3.489, 4.857, 12.359], [3.663, 8.297, 12.215], [0.061, 1.999, 11.699], [8.656, 5.58, 6.122], [9.026, 7.844, 13.223], [0.212, 9.227, 6.522], [10.434, 3.54, 11.251], [4.4, 2.756, 8.498], [9.223, 4.233, 12.13], [8.275, 7.118, 6.602], [8.663, 7.218, 9.753], [1.78, 8.841, 10.519], [4.267, 8.167, 5.159], [3.259, 9.254, 5.909], [3.869, 7.798, 8.278], [1.657, 8.867, 5.798], [5.261, 3.991, 5.912], [6.82, 1.739, 13.531], [8.101, 5.861, 10.393], [9.799, 10.043, 12.141], [4.216, 2.88, 5.287], [3.59, 0.067, 10.763], [6.256, 0.558, 12.66], [2.689, 7.674, 15.489], [3.698, 3.474, 9.82], [1.594, 2.156, 5.681], [10.28, 0.24, 6.034], [2.362, 7.375, 8.705], [4.476, 8.223, 9.715], [1.822, 0.289, 12.754], [8.092, 7.309, 8.222], [8.347, 1.651, 9.425], [3.323, 2.344, 12.133], [7.001, 3.475, 10.769], [3.715, 9.208, 7.48], [7.704, 4.766, 11.535], [8.219, 8.472, 10.701], [5.203, 6.975, 5.838], [6.763, 5.336, 12.674], [8.313, 3.641, 7.807], [7.109, 9.627, 12.863], [8.525, 8.98, 12.235], [0.012, 2.103, 7.832], [10.326, 7.228, 9.757], [4.516, 6.73, 7.278], [3.172, 1.799, 5.958], [5.078, 5.465, 5.213], [3.427, 1.845, 7.569], [2.856, 4.096, 14.793], [9.961, 3.745, 9.743], [3.462, 0.288, 5.402], [4.916, 3.97, 7.525], [4.099, 8.495, 15.669], [6.443, 0.864, 11.083], [9.313, 2.744, 8.7], [2.521, 5.227, 13.723], [0.502, 9.185, 8.14], [9.186, 5.837, 16.569], [4.46, 4.262, 22.028], [1.984, 2.507, 23.786], [4.793, 6.012, 23.84], [10.042, 2.505, 23.84], [1.984, 6.009, 23.786], [5.881, 5.282, 18.446], [9.672, 6.007, 18.608], [3.35, 9.509, 22.313], [7.232, 9.51, 23.784], [5.938, 7.758, 23.414], [0.686, 4.254, 23.415], [4.46, 0.76, 22.029], [1.932, 7.76, 21.827], [0.685, 7.755, 23.414], [2.845, 4.137, 17.772], [2.414, 6.717, 16.764], [0.688, 0.755, 23.416], [8.601, 9.508, 22.313], [5.808, 10.088, 18.792], [1.374, 8.424, 15.003], [9.712, 0.756, 22.028], [4.068, 5.78, 17.559], [7.183, 7.755, 21.827], [7.393, 4.005, 15.383], [1.984, 9.507, 23.786], [9.38, 7.928, 18.148], [7.234, 6.01, 23.787], [8.123, 4.14, 18.098], [3.297, 9.532, 20.287], [6.97, 4.173, 19.742], [1.919, 1.78, 15.953], [3.337, 5.864, 20.059], [2.493, 7.799, 19.599], [2.002, 4.352, 19.676], [3.349, 6.011, 22.313], [5.935, 0.758, 23.415], [4.792, 9.508, 23.84], [7.23, 2.507, 23.785], [5.001, 1.36, 17.654], [9.799, 9.803, 18.522], [10.043, 6.006, 23.838], [1.932, 4.258, 21.83], [5.938, 2.37, 19.196], [8.599, 2.505, 22.314], [8.6, 6.006, 22.312], [4.79, 2.512, 23.841], [8.561, 9.767, 20.162], [2.83, 2.545, 20.162], [8.373, 5.751, 20.113], [9.71, 4.254, 22.029], [8.328, 2.538, 20.197], [3.35, 2.51, 22.313], [7.182, 0.757, 21.829], [3.265, 0.703, 18.056], [5.935, 4.259, 23.416], [9.49, 2.568, 18.385], [7.18, 4.26, 21.83], [4.642, 2.723, 16.296], [1.933, 0.76, 21.828], [9.711, 7.757, 22.026], [7.116, 5.413, 16.666], [5.153, 5.64, 15.937], [0.981, 6.393, 19.381], [7.134, 0.655, 19.771], [4.2, 7.707, 18.35], [4.461, 7.76, 22.026], [10.042, 9.506, 23.84], [2.16, 0.62, 19.653], [5.857, 0.11, 16.314], [5.496, 8.798, 17.122], [0.178, 4.082, 18.936], [1.096, 7.843, 12.716], [7.847, 1.303, 15.578], [10.044, 10.256, 16.53], [4.665, 0.34, 13.075], [1.171, 9.257, 19.037], [6.905, 7.606, 16.407], [3.146, 6.656, 14.207], [9.724, 4.268, 14.695], [9.836, 2.509, 16.432], [5.459, 7.452, 13.615], [5.406, 3.673, 14.073], [8.254, 0.893, 18.105], [9.506, 8.05, 15.645], [10.214, 1.189, 14.168], [0.37, 1.154, 15.838], [2.924, 3.104, 16.236], [0.318, 1.188, 19.033]]}, "structure_after_r2SCAN": {"cell_angstrom": [10.5, 10.5, 29.0], "elements": "Si Si O O O O Si Si O Si Si Si O O Si O O O O O Si Si Si O Si Si O O Si Si O Si O O O O O Si Si O O O O O O O O O O O Si O Si O O O Si O O O Si O O O O O O O O Si Si O O O O O O O O Hf Hf O Hf Hf O O Hf O O Hf Hf O O O Hf O O O O O O O Hf O O Hf Hf Hf Hf O O Hf Hf O O O Hf Hf O O O O O O Hf O O Hf Hf O O O O Hf O O Hf O O O Hf O Hf O Sr Sr O O O O O Sr O Sr Sr O Sr O Al Al O", "tags": "01010001011101111101010101100000111011110001101110110101101000011001101012222211222222211221121212121111111222211221222111212212121221111122111111111111111111111", "positions_angstrom": [[0.085, 1.847, 6.23], [1.076, 8.151, 9.249], [5.733, 1.923, 8.893], [1.544, 4.054, 11.192], [9.48, 2.924, 5.599], [9.494, 8.159, 6.17], [8.336, 3.964, 6.226], [0.396, 0.663, 12.772], [6.788, 7.422, 5.941], [3.098, 3.619, 11.313], [6.9, 1.993, 10.051], [3.461, 0.634, 12.246], [6.843, 3.628, 5.652], [1.32, 5.294, 13.662], [3.507, 8.848, 10.823], [3.684, 4.708, 12.387], [3.747, 8.181, 12.224], [0.206, 1.98, 11.85], [8.656, 5.58, 6.122], [9.251, 7.829, 13.293], [0.212, 9.227, 6.522], [10.538, 3.485, 11.296], [4.4, 2.756, 8.498], [9.345, 4.215, 12.16], [8.275, 7.118, 6.602], [8.714, 7.166, 9.742], [1.815, 8.783, 10.559], [4.267, 8.167, 5.159], [3.259, 9.254, 5.909], [3.869, 7.798, 8.278], [1.657, 8.867, 5.798], [5.261, 3.991, 5.912], [7.068, 1.594, 13.606], [8.184, 5.788, 10.366], [9.914, 10.032, 12.123], [4.216, 2.88, 5.287], [3.702, -0.036, 10.786], [6.42, 0.489, 12.693], [3.129, 7.41, 15.598], [3.723, 3.453, 9.818], [1.594, 2.156, 5.681], [10.28, 0.24, 6.034], [2.362, 7.375, 8.705], [4.506, 8.161, 9.708], [1.971, 0.158, 12.778], [8.092, 7.309, 8.222], [8.346, 1.628, 9.382], [3.367, 2.232, 12.091], [7.086, 3.437, 10.802], [3.715, 9.208, 7.48], [7.831, 4.719, 11.552], [8.338, 8.386, 10.754], [5.203, 6.975, 5.838], [6.922, 5.309, 12.707], [8.313, 3.641, 7.807], [7.249, 9.538, 12.841], [8.702, 8.917, 12.273], [0.012, 2.103, 7.832], [10.365, 7.168, 9.686], [4.516, 6.73, 7.278], [3.172, 1.799, 5.958], [5.078, 5.465, 5.213], [3.427, 1.845, 7.569], [3.286, 3.87, 14.876], [10.023, 3.642, 9.792], [3.462, 0.288, 5.402], [4.916, 3.97, 7.525], [4.537, 8.241, 15.77], [6.512, 0.855, 11.115], [9.313, 2.744, 8.7], [2.876, 5.024, 13.847], [0.502, 9.185, 8.14], [9.656, 5.57, 16.687], [5.014, 3.975, 22.166], [2.537, 2.219, 23.924], [5.346, 5.724, 23.978], [10.596, 2.217, 23.979], [2.537, 5.722, 23.925], [6.361, 4.989, 18.596], [10.196, 5.72, 18.738], [3.903, 9.221, 22.451], [7.786, 9.223, 23.923], [6.491, 7.47, 23.553], [1.24, 3.967, 23.554], [5.014, 0.472, 22.167], [2.486, 7.472, 21.965], [1.239, 7.468, 23.552], [3.32, 3.844, 17.882], [2.895, 6.404, 16.839], [1.242, 0.468, 23.554], [9.154, 9.22, 22.451], [6.287, 9.837, 18.902], [1.8, 8.146, 15.11], [10.266, 0.469, 22.166], [4.534, 5.505, 17.716], [7.736, 7.468, 21.966], [7.838, 3.79, 15.488], [2.537, 9.22, 23.924], [9.958, 7.644, 18.265], [7.788, 5.723, 23.925], [8.619, 3.866, 18.228], [3.826, 9.262, 20.423], [7.483, 3.896, 19.883], [2.324, 1.553, 15.96], [3.857, 5.573, 20.182], [2.989, 7.529, 19.774], [2.519, 4.063, 19.815], [3.903, 5.724, 22.451], [6.489, 0.47, 23.553], [5.345, 9.221, 23.978], [7.784, 2.22, 23.923], [5.466, 1.101, 17.788], [10.321, 9.53, 18.648], [10.597, 5.718, 23.976], [2.486, 3.971, 21.968], [6.452, 2.099, 19.306], [9.153, 2.218, 22.452], [9.154, 5.719, 22.451], [5.343, 2.224, 23.979], [9.085, 9.496, 20.285], [3.371, 2.261, 20.301], [8.912, 5.463, 20.245], [10.264, 3.966, 22.167], [8.84, 2.255, 20.328], [3.903, 2.223, 22.451], [7.736, 0.47, 21.967], [3.719, 0.466, 18.155], [6.488, 3.972, 23.554], [9.992, 2.284, 18.531], [7.734, 3.972, 21.968], [5.091, 2.437, 16.388], [2.486, 0.473, 21.966], [10.264, 7.47, 22.164], [7.584, 5.166, 16.834], [5.621, 5.387, 16.101], [1.5, 6.097, 19.528], [7.645, 0.372, 19.896], [4.649, 7.444, 18.462], [5.015, 7.473, 22.164], [10.596, 9.218, 23.978], [2.67, 0.343, 19.8], [6.298, -0.15, 16.424], [5.937, 8.54, 17.25], [0.698, 3.796, 19.054], [1.355, 7.652, 12.842], [8.187, 1.161, 15.67], [10.54, 9.983, 16.65], [4.82, 0.29, 13.09], [1.68, 8.987, 19.213], [7.386, 7.352, 16.643], [3.584, 6.427, 14.284], [10.17, 3.99, 14.857], [10.266, 2.24, 16.566], [5.719, 7.396, 13.555], [5.807, 3.6, 14.225], [8.75, 0.61, 18.229], [9.901, 7.802, 15.781], [10.474, 0.986, 14.285], [0.774, 0.9, 15.92], [3.371, 2.834, 16.322], [0.832, 0.915, 19.169]]}, "run_times": ["melt and quench of 2 cells with the learned potential PET-MAD, 64 runs (161 atoms): 2,512 to 5,317 s each on 4 vCPUs (AMD EPYC, Intel Xeon).", "r²SCAN relaxation, 128 runs (161 atoms): 124 to 1,238 s each on 16 vCPUs (AMD EPYC, Intel Xeon).", "HSE06 single point, 4 runs (161 atoms): 548 to 778 s each on 16 vCPUs (AMD EPYC, Intel Xeon)."]}